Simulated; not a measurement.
{"material": "amorphous Ta₇₈Bi₂₂ oxide", "family": "optical oxide films and glasses", "design": {"base": "Ta", "second": "Bi", "second_percent": 22, "third": null, "third_percent": 0, "fourth": null, "fourth_percent": 0}, "nominal_atomic_percent": {"Bi": 6.71, "O": 69.51, "Ta": 23.78}, "method": "One cell of this glass, which learned potentials quenched from the melt and DFT then relaxed. One cell's values scatter about the glass's. Springs kept the hot anions from pairing. So fast a quench leaves more disorder than a real glass has, and the composition may really crystallise or unmix. VASP then calculated the cells in r²SCAN+rVV10 at one k-point, without spin. A cell counts as relaxed if no force is over 0.15 eV/Å. A learned potential proposes how the ions follow a strain or a field, and directions in which it slides are pinned. That can leave one cell's modulus a fifth too high. The moduli are Voigt's averages, an upper bound. Neighbours are counted within 1.32 times the cation's usual distance to its three nearest anions, and their means are over the cations. The mean bond length averages each kind of bond's median. The formation energy is from the elements' crystals and molecules, whose runs had their own cutoff and k-meshes, with no correction. The electrons' responses are plain r²SCAN's. ε∞ and the Born charges are from our DFT code, by perturbation theory on a 3×3×3 mesh, and the ions' part of κ from its r²SCAN+rVV10 forces at one k-point. For the charges and the ions' part, our DFT code first relaxed each cell's atoms and volume again, in r²SCAN+rVV10. ε∞, the other values and any relaxed structure shown are of the cells as VASP had relaxed them. The spectrum is VASP's, of independent electrons on a 2×2×2 mesh, with the empty bands raised by HSE06's shift. Tauc's line is fitted where α is 30,000 to 200,000 per cm, and no gap is given where it ends well below the cells' lowest transitions. The index is at 633 nm, from our DFT code's ε∞, with that spectrum's dispersion.", "check_against_measurements": {"summary": "Against measurements on dense films and bulk glasses of oxides and oxynitrides, this method's mean error, and its root-mean-square error in a change, were: density 1% low and 5% (45 cases); Young's modulus 18% low and 21% (29 cases); index 1% high and 3% (34 cases); dielectric constant κ 3% low and 37% (76 cases); Tauc gap 13% low and 23% (31 cases, and 1 with no value). Over amorphous materials of all sorts, they were 1% high and 2% for 50 bond lengths, and 1% high and 13% for 53 coordination numbers. No formation energy or thermal conductivity was compared. Those cases had ε∞, the Born charges and the forces from VASP, so the index and κ with our DFT code's haven't been compared with measurements.", "properties": {"density": {"bar": "met", "least_change_taken_as_resolved": "12%"}, "Young's modulus": {"bar": "missed, with an error in a change of 21% (23% among films), against a bar of 11% and 64% for predicting no change", "least_change_taken_as_resolved": "26%"}, "refractive index": {"bar": "missed, with an error in a change of 4.1% among films, against a bar of 3.5% and 19% for predicting no change", "least_change_taken_as_resolved": "7%"}, "dielectric constant κ": {"bar": "missed, with an error in a change of 37% (45% among films), against a bar of 15% and 90% for predicting no change", "least_change_taken_as_resolved": "57%"}, "Tauc gap": {"bar": "missed, with an error in a change of 23%, against a bar of 9% and 39% for predicting no change", "least_change_taken_as_resolved": "26%"}, "mean bond length": {"bar": "missed, with an error in a change of 2.7% among films, against a bar of 2% and 22% for predicting no change", "least_change_taken_as_resolved": "4%"}, "mean coordination number": {"bar": "missed, with an error in a change of 13% (15% among films), against a bar of 10% and 69% for predicting no change", "least_change_taken_as_resolved": "17%"}}}, "atoms_in_the_cell": {"Bi": 7, "O": 68, "Ta": 23}, "density_g_per_cm3": 8.082, "youngs_modulus_gpa": 87.658, "mean_coordination": 5.633, "mean_bond_length_angstrom": 2.037, "formation_energy_ev_per_atom": -2.742, "static_dielectric_constant": 25.849, "refractive_index": 2.206, "tauc_gap_ev": 4.412, "bulk_modulus_gpa": 60.461, "shear_modulus_gpa": 34.83, "electronic_dielectric_constant": 4.644, "hse06_gap_between_levels_at_gamma_ev": 4.375, "failures": [], "structure_from_the_learned_potential": {"cubic_cell_side_angstrom": 11.274, "positions_angstrom": {"Bi": [[9.156, 6.71, 2.342], [6.946, 0.022, 1.382], [5.935, 5.363, 0.118], [0.768, 8.364, 9.195], [4.69, 9.89, 10.63], [8.282, 10.53, 8.915], [9.36, 2.165, 2.909]], "O": [[6.797, 4.653, 4.595], [1.456, 5.013, 1.403], [0.018, 8.991, 11.126], [4.496, 7.033, 0.689], [7.963, 2.746, 6.004], [0.037, 10.843, 5.466], [1.591, 3.825, 10.359], [5.771, 1.221, 8.13], [3.467, 3.115, 8.164], [0.999, 4.764, 5.6], [9.627, 8.809, 2.288], [3.828, 8.693, 2.905], [5.367, 2.436, 4.861], [2.568, 5.329, 7.729], [4.063, 4.758, 5.497], [7.568, 11.212, 6.91], [2.287, 2.164, 1.279], [3.874, 4.587, 0.431], [5.295, 9.373, 6.324], [7.12, 6.89, 1.805], [5.71, 3.935, 1.997], [10.058, 3.926, 1.837], [9.803, 11.223, 2.782], [8.311, 1.837, 0.959], [8.674, 4.21, 9.662], [5.077, 4.731, 9.297], [8.793, 6.348, 4.399], [6.646, 2.942, 10.456], [6.32, 11.235, 10.622], [10.191, 7.452, 9.107], [9.909, 3.904, 4.635], [2.992, 7.959, 6.969], [1.025, 1.856, 8.34], [7.804, 6.562, 9.33], [2.923, 0.511, 3.336], [5.851, 8.57, 9.265], [11.215, 4.647, 8.301], [6.63, 0.252, 4.775], [0.172, 0.411, 0.743], [2.295, 6.916, 4.471], [5.552, 6.374, 7.162], [8.606, 1.301, 9.074], [2.117, 2.291, 5.557], [10.501, 2.656, 10.781], [8.847, 9.555, 4.913], [3.634, 3.201, 3.234], [2.015, 6.8, 10.22], [6.463, 8.798, 3.877], [2.883, 10.669, 0.62], [4.065, 0.373, 5.957], [5.821, 3.442, 7.231], [10.53, 5.524, 10.831], [1.878, 7.548, 1.662], [2.523, 9.616, 4.849], [0.883, 10.052, 2.632], [10.505, 10.683, 8.262], [5.745, 9.325, 1.114], [8.868, 10.506, 11.27], [10.82, 1.953, 6.312], [0.12, 8.241, 4.156], [5.16, 1.283, 1.674], [0.399, 7.275, 6.949], [4.11, 2.098, 10.616], [2.008, 10.626, 7.483], [0.254, 2.178, 3.414], [8.788, 5.495, 7.131], [4.869, 6.215, 3.266], [7.721, 8.567, 7.018]], "Ta": [[6.55, 1.63, 6.299], [1.831, 0.348, 1.69], [1.59, 3.624, 8.583], [8.481, 4.807, 5.426], [5.094, 4.449, 3.808], [0.034, 4.141, 0.447], [5.505, 7.942, 2.499], [3.395, 9.727, 6.409], [9.678, 5.656, 8.917], [4.495, 4.79, 7.35], [1.791, 6.438, 6.254], [7.01, 9.822, 5.507], [1.958, 8.397, 3.357], [3.594, 1.609, 4.649], [2.676, 6.235, 0.551], [0.386, 0.362, 7.224], [10.455, 9.875, 4.084], [10.37, 10.111, 0.968], [4.108, 2.73, 1.229], [5.227, 2.653, 9.234], [6.74, 7.465, 8.133], [0.374, 3.045, 5.074], [8.635, 2.502, 10.443]]}}, "structure_relaxed_by_dft": {"cubic_cell_side_angstrom": 11.131, "positions_angstrom": {"Bi": [[9.208, 6.281, 2.143], [6.968, 0.053, 1.431], [6.022, 5.517, 10.761], [0.588, 8.358, 9.135], [4.388, 10.616, 10.738], [8.032, 10.464, 8.877], [9.534, 1.92, 2.621]], "O": [[6.629, 4.696, 4.734], [1.644, 4.974, 1.374], [0.165, 9.007, 0.021], [4.571, 7.03, 0.619], [7.923, 2.631, 5.874], [11.083, 10.648, 5.582], [1.857, 3.856, 10.061], [5.872, 1.082, 8.013], [3.493, 2.968, 7.881], [0.747, 4.888, 5.271], [9.941, 8.255, 2.528], [4.05, 8.594, 3.003], [5.505, 2.263, 4.544], [2.474, 5.188, 7.261], [3.966, 4.106, 5.214], [7.603, 10.986, 6.738], [2.141, 2.185, 1.16], [4.008, 4.538, 0.33], [5.172, 9.065, 5.918], [7.208, 6.804, 1.546], [5.776, 3.529, 1.942], [10.235, 3.782, 1.732], [9.499, 10.632, 3.142], [8.282, 1.892, 0.728], [8.566, 4.551, 9.58], [4.997, 4.669, 8.923], [8.837, 6.029, 4.2], [6.595, 3.025, 10.162], [6.482, 0.094, 10.471], [9.74, 7.427, 9.277], [9.686, 3.582, 4.4], [2.556, 7.991, 6.883], [1.023, 1.706, 8.486], [6.084, 7.242, 9.409], [2.87, 0.736, 3.558], [4.419, 9.363, 8.318], [11.103, 4.308, 8.042], [6.666, 0.075, 4.608], [10.952, 0.559, 1.309], [2.654, 6.745, 4.475], [5.103, 6.39, 6.775], [8.6, 1.409, 8.835], [2.009, 2.413, 5.787], [10.486, 2.667, 10.449], [8.859, 8.91, 5.248], [3.583, 3.151, 3.023], [2.084, 6.885, 10.08], [6.717, 8.595, 3.66], [2.572, 10.574, 0.984], [4.154, 0.555, 6.005], [5.764, 3.269, 7.007], [10.784, 5.409, 10.532], [2.014, 7.524, 1.733], [2.628, 9.649, 4.878], [0.872, 9.838, 2.913], [10.339, 10.436, 8.373], [5.689, 9.38, 1.07], [8.696, 10.052, 0.415], [10.623, 1.994, 6.382], [0.502, 7.908, 4.77], [4.868, 1.007, 1.317], [0.109, 6.761, 7.381], [4.038, 1.935, 10.29], [1.917, 10.65, 7.459], [0.494, 1.971, 3.491], [8.717, 5.399, 7.03], [4.989, 6.063, 3.029], [7.242, 8.53, 7.227]], "Ta": [[6.525, 1.471, 6.116], [1.649, 0.527, 2.083], [1.653, 3.447, 8.32], [8.378, 4.61, 5.365], [5.173, 4.305, 3.562], [0.37, 3.997, 0.316], [5.665, 7.844, 2.259], [3.376, 9.793, 6.543], [9.854, 5.662, 8.631], [4.375, 4.671, 7.017], [1.464, 6.567, 6.057], [7.008, 9.521, 5.375], [2.275, 8.295, 3.481], [3.592, 1.928, 4.789], [2.771, 6.284, 0.529], [0.23, 0.401, 7.298], [10.396, 9.415, 4.356], [10.272, 9.792, 1.317], [4.042, 2.73, 1.094], [5.228, 2.589, 8.948], [5.583, 7.936, 7.793], [0.314, 3.042, 5.051], [8.607, 2.667, 10.161]]}}, "run_times": ["r²SCAN response to a field in our DFT code, 8 runs (98 to 99 atoms): 42 to 51 s each on one H100.", "r²SCAN+rVV10 relaxation in our DFT code, 4 runs (98 to 99 atoms): 74 to 156 s each on 8 vCPUs (AMD EPYC, Intel Xeon).", "r²SCAN+rVV10 force constants in our DFT code, along moves proposed by the learned potential PET-MAD-S 1.6, 4 runs (98 to 99 atoms): 173 to 258 s each on 8 vCPUs (AMD EPYC, Intel Xeon)."]}